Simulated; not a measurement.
{"formula": "Y3Ag4Si4", "space_group": "Immm", "property": "plasma frequency and Fermi velocity", "method": {"name": "r²SCAN", "program": "The DFT code and BoltzTraP2 26.3.1", "known_error": "In our tests on 28 metals, its plasma frequencies missed the measured ones by 13% in the median and were mostly too high, most of all in the magnets Fe and FeSn, at 1.7 and 2.6 times the measured."}, "notes": ["BoltzTraP2 interpolated the bands from 1173 irreducible k-points. The sums over the Fermi surface are at 300 K, without spin–orbit coupling. The plasma frequency is Drude's, unscreened. All electrons are taken to have one mean free path λ, which isn't calculated. Correlations that make electrons heavier are left out."], "structure": {"cell": {"a": 4.271, "b": 6.986, "c": 14.18}, "sites": [["Y", "2a", 0, 0, 0], ["Y", "4j", 0.5, 0, 0.3737], ["Ag", "8l", 0, 0.3026, 0.3312], ["Si", "4h", 0, 0.175, 0.5], ["Si", "4i", 0, 0, 0.2159]], "relaxed_in": "r²SCAN", "starting_structure": "a calculated one, made by putting other elements into a structure from the Materials Project or the Crystallography Open Database and relaxing it with the learned potential PET-OMat"}, "values": {"plasma_frequency_eV": 2.96, "rms_fermi_velocity_1e5_m_per_s": 5.53, "resistivity_times_mean_free_path_1e-16_ohm_m2": 33.8, "lowest_plasma_frequency_eV": 2.09, "highest_plasma_frequency_eV": 3.77, "resistivity_times_mean_free_path_along_best_axis_1e-16_ohm_m2": 23.6, "resistivity_times_mean_free_path_along_worst_axis_1e-16_ohm_m2": 65.3}, "ground_state": {"method": "r²SCAN", "program": "dft", "energy_above_hull_meV_per_atom": 4, "magnetic_order": "none"}, "notes_on_the_results": {"notes": ["The plasma frequency is 3.77 eV along a, 2.78 along b and 2.09 along c, with a root mean square of 2.96. On their own k-mesh, these sums have 0.21 states per eV and atom at the Fermi level.", "The resistivity times λ is 23.6 × 10⁻¹⁶ Ω m² along a, 32.3 along b and 65.3 along c, with a harmonic mean of 33.8."]}, "run_times": {"this_property": ["r²SCAN single point with band energies, 7 runs (11 atoms, 240 k-points): from 8 s (bands at 77 k-points) to 29 s (bands at 1,173 k-points) on 16 vCPUs (AMD EPYC), summing to 2.1 min.", "BoltzTraP2, band interpolation and Boltzmann transport, 4 runs (11 atoms, 4 bands): from 3 s (77 irreducible k-points) to 8 s (1,173 irreducible k-points) on 4 vCPUs (Intel Xeon), summing to 18 s.", "Together these used 34 vCPU-minutes."]}}